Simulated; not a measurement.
{"formula": "LiSrTiF6", "space_group": "Cc", "property": "magnetic ground state among collinear orders", "method": {"name": "r²SCAN+U (U = 1.4 eV on Ti)", "program": "dft", "known_error": "On oxides and halides with a U in our tests, it told rightly whether a magnet has a net moment or is an antiferromagnet in 158 of 184, missed measured ordered moments by 0.3 μB on average, and gave an order to 10 of 11 that really have none. Its competing phases and elements may have used any of our builds. Put on one zero, their energies agreed within 0.13 meV per atom in nine of ten, but about one magnetic run in fifty ended in another state."}, "notes": ["The moments are spins alone, and a site's is that within a sphere whose radius is about 0.4 of its atom's shortest bond.", "This is the lowest state found from 12 collinear starts.", "In our tests on five chlorides and bromides, the gap in r²SCAN with a U was up to 1.5 eV too narrow. We have tested no fluoride, whose gap may be several eV too narrow.", "A U can give moments to a compound with one d electron that really has none, as it does the metal SrVO₃, and VO₂, whose ions really pair.", "With a U, an order of the d orbitals can distort a crystal far more than it really does."], "caution": "Some of these results are doubtful; see the notes after them.", "structure": {"cell": {"a": 5.27, "b": 9.037, "c": 10.442, "beta": 90.26}, "sites": [["Li", "4a", 0, 0.1698, 0], ["Sr", "4a", 0.0103, 0.4991, 0.2497], ["Ti", "4a", 0.0074, 0.1662, 0.4999], ["F", "4a", 0.1443, 0.0062, 0.6031], ["F", "4a", 0.1877, 0.3158, 0.6079], ["F", "4a", 0.1916, 0.3183, 0.1046], ["F", "4a", 0.3204, 0.1779, 0.394], ["F", "4a", 0.3334, 0.1874, 0.8961], ["F", "4a", 0.3714, 0.4984, 0.3939]], "relaxed_in": "r²SCAN+U (U = 1.4 eV on Ti)", "starting_structure": "a calculated one from the Materials Project"}, "values": {"magnetic_order": "ferromagnetic", "kind_of_order_is_decided_in_this_method": false, "net_moment_μB_per_formula_unit": 1.0, "magnetisation_T": 0.094, "site_moments_μB": {"Ti": 0.71}}, "ground_state": {"method": "r²SCAN+U", "program": "dft", "energy_above_hull_meV_per_atom": 18}, "notes_on_the_results": {"notes": ["The lowest orders that were compared lie within 1 meV per magnetic atom of each other, so in this method the crystal would order only below about 10 K, if at all, unless other pairs of spins couple more strongly.", "The crystal's relaxation began in space group P-31c with 18 atoms in the primitive cell, and didn't keep that symmetry.", "The magnetic order is undecided, since the lowest states are too close to rank with confidence. One of them has opposed spins and no net moment, and the values are for another.", "The electrons with a U may settle in several states, and this is the lowest that a search found in this cell. The orbitals with a U have less symmetry than the starting structure, and the atoms were free to follow. A run that starts from free atoms' orbitals, with high parallel spins, ends instead in a metal. That lies 55 meV per atom above the lowest state that a search of the orbitals finds, with both on a starting guess that a learned potential had relaxed and DFT hadn't."]}}